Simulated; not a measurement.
{"formula": "CuP10", "space_group": "P-1", "property": "point defect", "of": {"defect": "O on P's site", "site": ["P", "2i", 0.2504, 0.9054, 0.5453]}, "method": {"name": "DD-RSH-CAM supercell at one k-point, with the atoms held where r²SCAN+rVV10 left them after a search in PBEsol, and corrected for its size", "program": "VASP 6.6.1, with our DFT code for the band gap and the permittivities, and pydefect 0.10.1 for the correction", "known_error": "Seventeen donors' levels were 0.19 eV from measured ones on average, but the six deeper than 0.1 eV were 0.4 off and the worst 1.7."}, "notes": ["Only the nearest neighbours are listed, so longer bonds may be left out.", "The remaining notes are on the crystal's structure and ground state.", "The gap in r²SCAN+rVV10 is typically 20 to 30% too narrow, by our tests."], "caution": "Some of these results are doubtful; see the notes after them.", "values": {"host_band_gap_eV": 1.73, "stable_charges": [1, -1], "transition_levels": [{"charges": "+1/-1", "above_valence_band_eV": 1.38, "below_conduction_band_eV": 0.35}]}, "structure": {"cell": {"a": 7.114, "b": 11.495, "c": 11.83, "alpha": 68.08, "beta": 83.5, "gamma": 84.02}, "sites": [["Cu", "2i", 0.2294, 0.1176, 0.468], ["Cu", "2i", 0.2262, 0.823, 0.7524], ["P", "2i", 0.0542, 0.3203, 0.9201], ["P", "2i", 0.0547, 0.5482, 0.6916], ["P", "2i", 0.0619, 0.8305, 0.462], ["P", "2i", 0.0672, 0.1018, 0.2005], ["P", "2i", 0.1626, 0.8968, 0.2638], ["P", "2i", 0.1672, 0.6307, 0.5004], ["P", "2i", 0.1725, 0.1276, 0.0086], ["P", "2i", 0.1848, 0.355, 0.7338], ["P", "2i", 0.2258, 0.4393, 0.9776], ["P", "2i", 0.2491, 0.2044, 0.259], ["P", "2i", 0.2504, 0.9054, 0.5453], ["P", "2i", 0.239, 0.6117, 0.795], ["P", "2i", 0.4796, 0.4271, 0.2918], ["P", "2i", 0.4892, 0.6497, 0.0567], ["P", "2i", 0.4766, 0.9063, 0.2677], ["P", "2i", 0.4881, 0.1594, 0.5327], ["P", "2i", 0.4794, 0.6381, 0.5127], ["P", "2i", 0.4849, 0.1471, 0.0131], ["P", "2i", 0.4925, 0.8862, 0.7923], ["P", "2i", 0.5002, 0.6278, 0.2487]], "relaxed_in": "r²SCAN+rVV10", "starting_structure": "a calculated one from the Materials Project"}, "ground_state": {"method": "r²SCAN+rVV10", "program": "our DFT code", "energy_above_hull_meV_per_atom": 0, "magnetic_order": "none"}, "notes_on_the_results": {"notes": ["Charges from +1 to −1 were calculated, in a supercell of 88 atoms whose images lie 12.9 Å apart. There, at one mean-value k-point, away from Γ, VASP relaxed 13 defect structures with PBEsol, and then, with r²SCAN+rVV10, the best at each charge that the defect held. A relaxation stops, often at its first step in the second functional, once it is predicted to gain under 4 meV more in the first or 8 meV in the second, and that gain is counted. One that runs out of steps may have up to 50 meV left. The size correction (after Kumagai and Oba) uses a static permittivity of 7.8 to 12.4 by axis. Of three sites it is on the one that is lowest at a charge of +1, by 0.36 and 1.04 eV in PBEsol. Its other charges were started only there, and on another site its levels may differ. Of the 20 sites that P has, only three were calculated.", "VASP then ran DD-RSH-CAM on three of the defect's structures and on the perfect cell, with the atoms held. Those are the states that were stable in r²SCAN or might become so, and the hybrid hasn't tested any other charge. The valence-band top is the perfect cell's highest level, moved by r²SCAN's step from its k-point to the true top, and the gap of 1.7 eV is DD-RSH-CAM's by our DFT code. DD-RSH-CAM's share of exact exchange falls from 100% at short range to 11% at long range, which is the inverse of the crystal's electronic permittivity, and is half way between at 0.4 Å. In our tests DD-RSH-CAM gives Cu₂O its measured gap, but makes those of CuCl, CuBr and CuI 0.5 to 0.8 eV too wide.", "As the Fermi level rises through the gap, the defect's charge goes from +1 to −1. (+1/−1) lies 1.38 eV above the valence-band top and 0.35 eV below the conduction-band bottom. It takes more than one electron at once (negative U), and there the charge 0 lies 0.15 eV higher.", "Counting from the valence-band top, the study from r²SCAN+rVV10's energies, in HSE06's gap of 1.7 eV, has (+1/0) at 1.03 eV; (0/−1) at 1.18 eV. That puts (+1/0) 0.64 eV and (0/−1) 0.50 eV below HSE06's conduction-band bottom.", "At a charge of +1, it has 2 P at 1.69 Å, where P had 2 P at 2.17 Å and 2 Cu at 2.26 Å (of which 2 Cu are now 2.97 to 3.09 Å away), and lies 0.6 Å off the site. At a charge of −1, it has 1 P at 1.58 Å and 2 Cu at 2.14 Å, where P had 2 P at 2.17 Å and 2 Cu at 2.26 Å (of which 1 P is now 3.13 Å away), and lies 0.4 Å off the site.", "At a charge of 0, DD-RSH-CAM leaves a force of 1.6 eV/Å, net of any in the perfect cell, on an atom of a localised state that misses being stable by 0.15 eV, so that state might gain up to some tenths of an eV by relaxing."]}, "run_times": {"this_property": ["Our DFT code, r²SCAN DFPT permittivity and Born charges with their ground state (44 atoms, 36 k-points, further k-points of its own for the field's response): 4.6 min on 16 vCPUs (AMD EPYC).", "Our DFT code, RPA@r²SCAN dielectric matrix at one q-point with its ground state (44 atoms, 2 k-points, 3,711 empty bands, 100 eV screening cutoff): 7.2 min on 16 vCPUs (AMD EPYC).", "Our DFT code, DD-RSH-CAM single point (44 atoms, 8 k-points): 5.5 min on 32 vCPUs (AMD EPYC).", "Our DFT code, DD-RSH-CAM's screened stand-in single point with band energies (44 atoms, 8 k-points, bands at 5 k-points): 8.7 min on 32 vCPUs (Intel Xeon).", "Our DFT code, r²SCAN single point, 2 runs (44 atoms): 15 s (12 k-points) and 27 s (54 k-points) on 16 vCPUs (AMD EPYC).", "Our DFT code, r²SCAN single point with band energies, 3 runs (44 atoms, 12 k-points): from 28 s (bands at 45 k-points) to 51 s (bands at 84 k-points) on 16 vCPUs (AMD EPYC), summing to 1.9 min.", "Our DFT code, HSE06 single point with band energies (44 atoms, 8 k-points, bands at 5 k-points): 7.0 min on 32 vCPUs (AMD EPYC).", "Our DFT code, r²SCAN single point with band energies (44 atoms, 24 k-points, bands at 4 k-points): 15 s on 16 vCPUs (AMD EPYC).", "Our DFT code, r²SCAN DFPT Γ-point phonons, permittivity and Born charges with their ground state (44 atoms, 36 k-points, further k-points of its own for the field's response): 10 min on 16 vCPUs (AMD EPYC).", "pydefect, finite-size charge corrections, 14 runs: 2 to 3 s each on 4 vCPUs (AMD EPYC), summing to 35 s.", "Its runs, timed or not, include those on the perfect crystal, and the semilocal search for the defect's structures."]}}